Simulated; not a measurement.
{"formula": "MgS", "space_group": "R3m", "property": "band gap under pressure", "method": {"name": "r²SCAN, from cells of slightly less and more volume with the shape and atoms relaxed, at 0 K", "program": "dft", "known_error": "In our tests of r²SCAN on nine mostly stiff crystals without moments, the gap's dE/d ln V was on average 1.0 eV from the measured one and its dE/dP 7 meV per GPa, though a soft crystal's error per GPa can be many times that."}, "notes": ["The remaining notes are on the crystal's structure and ground state.", "The gap in r²SCAN is typically 20 to 30% too narrow, by our tests."], "structure": {"cell": {"a": 4.011, "c": 58.633}, "sites": [["Mg", "3a", 0, 0, 0], ["Mg", "3a", 0, 0, 0.111], ["Mg", "3a", 0, 0, 0.222], ["Mg", "3a", 0, 0, 0.389], ["Mg", "3a", 0, 0, 0.611], ["Mg", "3a", 0, 0, 0.8334], ["S", "3a", 0, 0, 0.0419], ["S", "3a", 0, 0, 0.1529], ["S", "3a", 0, 0, 0.2639], ["S", "3a", 0, 0, 0.4308], ["S", "3a", 0, 0, 0.6529], ["S", "3a", 0, 0, 0.8751]], "relaxed_in": "r²SCAN", "starting_structure": "a calculated one from the Alexandria database"}, "values": {"gap_slope_with_pressure_meV_per_GPa": 87.9, "gap_slope_with_log_volume_eV": -5.27, "least_direct_gap_slope_with_log_volume_eV": -5.27, "hydrostatic_bulk_modulus_GPa": 59.9}, "measured": ["Measured on MgS (Fm-3m): bulk modulus 78.9 GPa (powder, high-pressure equation of state).", "Measured on MgS (Fm-3m): bulk modulus 78.9 GPa."], "ground_state": {"method": "r²SCAN", "program": "dft", "energy_above_hull_meV_per_atom": 29, "band_gap_eV": 4.14, "magnetic_order": "none"}, "notes_on_the_results": {"notes": ["With 2% less and more volume (steps of 0.02 in ln V), and the shape and atoms relaxed, the pressure changes by +1.25 and −1.15 GPa, which is a bulk modulus of 59.9 GPa. Each 1% of volume changes a by 0.33% and c by 0.34%.", "The r²SCAN gap changes by +106 meV when squeezed and by −105 meV when stretched, so dE/d ln V is −5.27 eV and dE/dP is 87.9 meV per GPa.", "The gap stays direct, so the least direct gap has nearly the same slope.", "The remaining notes are on the crystal's structure and ground state.", "The crystal lies 29 meV per atom above another structure of this formula, a measured one (COD 9008672) in space group Fm-3m."]}, "run_times": {"this_property": ["r²SCAN relaxation in a fixed cell, 5 runs (12 atoms, 196 k-points): from 5 s (2 steps) to 12 s (4 steps) on 16 vCPUs (AMD EPYC), summing to 44 s.", "r²SCAN single point with band energies, 3 runs (12 atoms, 49 k-points, bands at 19 k-points): 11 to 12 s each on 4 vCPUs (AMD EPYC), summing to 35 s.", "Together these used 14 vCPU-minutes."]}}